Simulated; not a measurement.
{"formula": "GdFe3(BO3)4", "space_group": "R32", "property": "Bader charges", "method": {"name": "r²SCAN+U (U = 2.5 eV on Fe), with Bader's analysis of the density", "program": "our DFT code", "known_error": "In our tests on over 100 crystals, our DFT code's and VASP's mean charges of an element differed by 0.01 e in the median, and by about 0.3 e at most, in perchlorates, where our DFT code's match a calculation with all the electrons."}, "notes": ["Sites are numbered by element in the order of the structure's list, and are given only where an element's atoms differ by 0.05 e or more.", "A Bader charge is not an oxidation state: in a salt it's usually smaller, and in an alloy it also counts how the atoms share the space.", "Our own script averages the atoms' charges, and gives any maximum of the density on a bond between two like atoms of a non-metal or metalloid to those atoms.", "The remaining notes are on the crystal's structure and ground state.", "In our tests on oxides, the gap in r²SCAN with a U missed measured ones by 0.5 eV on average, and was about as often too wide as too narrow.", "r²SCAN+U can choose the wrong magnetic order, or give one to a crystal that really has none."], "caution": "Some of these results are doubtful; see the notes after them.", "values": {"mean_charges_e": null}, "structure": {"cell": {"a": 9.578, "c": 7.6}, "sites": [["Gd", "3a", 0, 0, 0], ["Fe", "9d", 0.5488, 0, 0], ["B", "3b", 0, 0, 0.5], ["B", "9e", 0.4489, 0, 0.5], ["O", "9e", 0.5923, 0, 0.5], ["O", "9e", 0.8562, 0, 0.5], ["O", "18f", 0.0237, 0.2112, 0.1826]], "relaxed_in": "r²SCAN+U (U = 2.5 eV on Fe)", "starting_structure": "a measured one from the Crystallography Open Database"}, "ground_state": {"method": "r²SCAN+U", "program": "our DFT code", "energy_above_hull_meV_per_atom": 10, "magnetic_order": "antiferromagnetic"}, "notes_on_the_results": {"notes": ["A run for this analysis departs from the ground state's: the energy differs by over 25 meV per atom and a moment differs by 13.79 μB. So one of the two isn't converged, or they are in different states. For that reason its figures, which follow, don't count as the crystal's values.", "Bader charges, in e, as each element's mean: Gd +2.27, Fe +1.77, B +2.42 and O −1.44.", "Where an element's atoms differ, their charges by site are: O1 −1.42, O2 −1.40 and O3 −1.47.", "The atoms' regions have mean volumes, in Å³, of: Gd 14.8, Fe 8.2, B 1.5 and O 13.0."]}, "run_times": {"this_property": ["Our DFT code, r²SCAN+U single point with Bader charges, 2 runs (40 atoms, 108 k-points, spin-polarised): 2.7 to 6.4 min each on 16 vCPUs (AMD EPYC)."]}}